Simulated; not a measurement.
{"molecule": "La(vinyl)Cl2", "what": "The cross section and rate for the ionisation of dichloro(vinyl)lanthanum by electrons, with its polarisability, in the gas", "formula": "C2H3Cl2La", "ligands": {"vinyl": "vinyl"}, "about": "Each species is calculated as one molecule in vacuum, in its lowest form found. Molecules are chosen to fill series, and some have never been made.", "note": "La(vinyl)Cl2 has 1 further La–C contact at a bonding distance (2.80 Å) and 1 further La–H contact at a bonding distance (2.48 Å).", "series": ["The ions of M(vinyl)Cl2, in the gas", "The ions of LaCl2X, in the gas", "The ions of La(vinyl)₃₋ₙClₙ, in the gas"], "method": {"structure": "The lowest form found of the neutral, a singlet, from starts that the learned potential OrbMol-v2 proposed. It was relaxed in ωB97X-D3(BJ), in PySCF.", "cross_section": "The binary-encounter-Bethe (BEB) model of Kim and Rudd (Phys. Rev. A 50, 3954), a formula with no fitted constant, on the binding and kinetic energies of Hartree–Fock orbitals from PySCF 2.15.1. Those are in def2-TZVP. The level with the largest share (98%) of the orbital that ωB97X-D3(BJ)'s ion lacks is moved to ωB97M-V's vertical ionisation energy, as is any that lies above that, and the others keep Hartree–Fock's energies, which are often too deep. The rates depend strongly on those levels, so they're rougher than the peak. It's the total over all the ions that a collision gives, but leaves out excitation followed by autoionisation. Orbitals of like energies are listed together. Atoms beyond Ne have that basis uncontracted, and SBKJC core potentials, after Huo and Kim (Chem. Phys. Lett. 319, 576). Ionisation from those cores is left out.", "on_G₀W₀'s_levels": "The same sum, on ωB97X-D3(BJ)'s orbitals in that basis, with their binding energies from PySCF's G₀W₀ (density-fitted, by analytic continuation), and with no level moved. Each estimates a band of the photoelectron spectrum, without spin–orbit coupling, though beyond about 20 eV a real band often breaks up into satellites. Levels that DFT puts deeper than 40 eV only keep DFT's energies, and are marked so. A level's make-up is Löwdin's, in the free atoms' orbitals.", "dipole_and_polarisability": "ωB97M-V without its VV10 term, in PySCF, with all electrons in x2c-TZVPPall and diffuse functions. The polarisability is the electronic part alone, from the dipole in small static fields."}, "checks_against_measurements": ["On 1 measured peak cross section of a transition metal's compound, BEB on Hartree–Fock's levels is off by 0.30 Å² (2.0%), but that is too few to judge. BEB on G₀W₀'s levels is off by 9.7%.", "The rates, and the cross sections away from the peak, aren't checked.", "On 23 measured first photoelectron bands of transition metals' compounds (mostly closed shells), G₀W₀ is off by a mean of 0.25 eV (2.6%) and at most 0.7 eV, which passes the limit of 5% that was set beforehand. Their deeper levels aren't checked.", "On 16 measured polarisabilities (of hydrides, halides, three metallocenes and OsO4), ωB97M-V is off by a mean of 0.31 Å³ (3.6%), which passes the limit of 6% that was set beforehand, as do its trends. It had no case like this one, so this counts as unchecked."], "vertical_ionisation_energy_eV": {"ωB97M-V": 9.55, "PBE0-D3(BJ)": 9.32, "r²SCAN-D4": 9.1, "B2GP-PLYP-D3(BJ)": 9.48, "CCSD(T)": 9.5}, "Hartree–Fock_orbitals_[binding_eV,kinetic_eV,electrons]": [[10.6, 30.7, 2, "moved to the ionisation energy"], [10.9, 25.5, 2], [11.7, 22.5, 4], [11.9, 21.8, 4], [12.4, 23.2, 2], [12.7, 23.0, 2], [15.6, 31.3, 2], [17.5, 27.9, 2], [21.5, 32.8, 2], [26.5, 21.1, 2], [26.9, 28.0, 2], [28.2, 25.7, 2], [28.9, 24.4, 2], [30.2, 17.8, 2], [30.3, 25.4, 2], [49.6, 17.0, 2], [306.0, 435.9, 4]], "BEB_cross_section_Å²": {"10 eV": 0.0673, "12 eV": 0.575, "15 eV": 3.1, "20 eV": 6.92, "30 eV": 11.7, "50 eV": 15.6, "70 eV": 16.2, "100 eV": 15.5, "200 eV": 12.0, "500 eV": 6.88, "1000 eV": 4.13}, "its_peak": {"eV": 69, "Å²": 16.2}, "BEB_rate_coefficient_for_Maxwellian_electrons_m³_per_s": {"kT = 2 eV": {"value": 4.5e-16, "with_the_methods'_highest_and_lowest_ionisation_energies": [4.5e-16, 5.1e-16]}, "kT = 3 eV": {"value": 3.8e-15, "with_the_methods'_highest_and_lowest_ionisation_energies": [3.8e-15, 4.1e-15]}, "kT = 5 eV": {"value": 2.4e-14, "with_the_methods'_highest_and_lowest_ionisation_energies": [2.4e-14, 2.5e-14]}, "kT = 10 eV": {"value": 1.2e-13, "with_the_methods'_highest_and_lowest_ionisation_energies": [1.2e-13, 1.2e-13]}}, "on_G₀W₀'s_levels": {"G₀W₀_levels_[binding_eV,kinetic_eV,electrons,make-up]": [[9.7, 31.0, 2, "56% C 2p"], [10.9, 25.2, 4, "63% Cl 3p, 34% C 2p"], [11.2, 22.0, 6, "89% Cl 3p"], [11.7, 23.2, 4, "74% Cl 3p"], [14.4, 32.2, 2, "58% C 2p, 34% H 1s"], [16.1, 28.3, 2, "64% C 2p, 27% H 1s"], [19.3, 33.7, 2, "34% C 2p, 32% H 1s"], [22.8, 18.9, 2, "76% Cl 3s"], [23.3, 26.3, 2, "48% Cl 3s"], [24.2, 30.3, 2, "36% Cl 3s, 35% C 2s"], [26.8, 23.9, 4, "86% La 5p"], [27.0, 20.2, 2, "78% La 5p"], [44.8, 17.2, 2, "97% La 5s", "DFT's"], [280.0, 435.5, 4, "99% C 1s", "DFT's"]], "BEB_cross_section_Å²": {"10 eV": 0.0437, "12 eV": 0.957, "15 eV": 3.88, "20 eV": 8.05, "30 eV": 13.4, "50 eV": 17.5, "70 eV": 18.0, "100 eV": 17.1, "200 eV": 13.1, "500 eV": 7.47, "1000 eV": 4.47}, "its_peak": {"eV": 66, "Å²": 18.0}, "BEB_rate_coefficient_for_Maxwellian_electrons_m³_per_s": {"kT = 2 eV": 5.7e-16, "kT = 3 eV": 4.7e-15, "kT = 5 eV": 2.9e-14, "kT = 10 eV": 1.4e-13}, "agreement": "Its first level, at 9.69 eV, is 1% above ωB97M-V's vertical ionisation energy. Its peak is 11% above that on Hartree–Fock's levels, and its rate at kT = 3 eV is 23% above theirs."}, "in_ωB97M-V": {"dipole_moment_D": 4.14, "mean_polarisability_Å³": 14.5}, "atoms_in_ωB97X-D3(BJ)_Å": "La 0.000 0.000 0.000; C -2.384 0.480 1.385; C -1.220 0.836 1.929; H -3.381 0.597 1.803; H -2.454 -0.005 0.381; H -1.259 1.302 2.911; Cl 0.963 1.830 -1.598; Cl 1.252 -2.256 0.403", "run_times": ["ωB97X-D3(BJ) relaxations of a neutral species, with its vibrations, and its single points in four functionals and with spin–orbit coupling, and its ions at that structure, its Hartree–Fock orbitals and its dipole in small fields, in PySCF (8 atoms): 434 s on 8 vCPUs (AMD EPYC).", "ωB97X-D3(BJ) single points of a neutral and its cation, with the neutral's Hartree–Fock orbitals and G0W0 levels, in PySCF (8 atoms): 76 s on 4 vCPUs (AMD EPYC)."]}